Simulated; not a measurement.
{"formula": "C10H16Cl6", "space_group": "C2/c", "property": "band gap under pressure", "method": {"name": "r²SCAN+rVV10, from cells of slightly less and more volume with the shape and atoms relaxed, at 0 K", "program": "dft", "known_error": "In our tests of r²SCAN on nine mostly stiff crystals without moments, the gap's dE/d ln V was on average 1.0 eV from the measured one and its dE/dP 7 meV per GPa, though a soft crystal's error per GPa can be many times that."}, "notes": ["Its molecules, chains or layers are only weakly bound to one another, so the modulus, and any slope per GPa, is rough.", "The remaining notes are on the crystal's structure and ground state.", "In a crystal of molecules, the gap in r²SCAN+rVV10 was typically 35 to 45% narrower than by G₀W₀ in our tests."], "caution": "Some of these results are doubtful; see the notes after them.", "values": {"gap_slope_with_pressure_meV_per_GPa": -191, "gap_slope_with_log_volume_eV": 2.5, "least_direct_gap_slope_with_log_volume_eV": 0.7, "hydrostatic_bulk_modulus_GPa": 13.1}, "structure": {"cell": {"a": 10.676, "b": 4.984, "c": 26.63, "beta": 91.07}, "sites": [["C", "8f", -0.0025, 0.1923, 0.085], ["C", "8f", 0.0248, 0.0821, 0.3227], ["C", "8f", 0.0426, 0.0584, 0.2276], ["C", "8f", 0.064, 0.1413, 0.1348], ["C", "8f", 0.083, 0.2297, 0.0411], ["H", "8f", 0.0307, 0.267, 0.0063], ["H", "8f", 0.0654, 0.0259, 0.4243], ["H", "8f", 0.0795, 0.0993, 0.8305], ["H", "8f", 0.0912, 0.2484, 0.3191], ["H", "8f", 0.1062, 0.2283, 0.2328], ["H", "8f", 0.1233, 0.3139, 0.1443], ["H", "8f", 0.1262, -0.0304, 0.129], ["H", "8f", 0.142, 0.0527, 0.0371], ["Cl", "8f", 0.1063, 0.4819, 0.4108], ["Cl", "8f", 0.1455, 0.2325, 0.7289], ["Cl", "8f", 0.1875, 0.4906, 0.5495]], "relaxed_in": "r²SCAN+rVV10", "starting_structure": "a measured one from the Crystallography Open Database"}, "ground_state": {"method": "r²SCAN+rVV10", "program": "dft", "energy_above_hull_meV_per_atom": 72, "band_gap_eV": 5.71, "magnetic_order": "none"}, "notes_on_the_results": {"notes": ["With 2% less and more volume (steps of 0.02 in ln V), and the shape and atoms relaxed, the pressure changes by +0.28 and −0.24 GPa, which is a bulk modulus of 13.1 GPa. Each 1% of volume changes a by 0.39%, b by 0.35% and c by 0.26%, and the angles too.", "The r²SCAN+rVV10 gap changes by −51 meV when squeezed and by +50 meV when stretched, so dE/d ln V is 2.50 eV and dE/dP is −191.3 meV per GPa.", "The least direct gap changes by −14 meV when squeezed and by +14 meV when stretched, so its dE/d ln V is 0.70 eV and its dE/dP is −53.1 meV per GPa.", "A slope of under 1 eV in the volume is within the method's error, so even its sign is unsure."]}, "run_times": {"this_property": ["r²SCAN+rVV10 relaxation in a fixed cell, 9 runs (64 atoms, 60 k-points): from 20 s (2 steps) to 98 s (6 steps) on 16 vCPUs (Intel Xeon), summing to 7.1 min.", "r²SCAN+rVV10 single point with band energies, 3 runs (64 atoms, 25 k-points, bands at 23 k-points): 21 to 30 s each on 16 vCPUs (Intel Xeon), summing to 73 s.", "Together these used 2.2 vCPU-hours."]}}